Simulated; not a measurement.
{"formula": "CsPbScF6", "space_group": "P312", "property": "spin–orbit splittings at the band edges", "method": {"name": "r²SCAN with spin–orbit coupling", "program": "dft", "known_error": "In our tests on 11 semiconductors with no atom heavier than tellurium, r²SCAN's split-off energies were typically 5% under the measured ones (in Carrier and Wei, arXiv:cond-mat/0403409), while its gaps are usually too narrow, and its spin splittings have had only one test against measurement (Sakano et al., arXiv:1205.3005)."}, "notes": ["The bands, and so the gap, were made self-consistent with spin–orbit coupling, with no atom moved.", "Coordinates of k are in the reciprocal axes of the conventional cell.", "The remaining notes are on the crystal's structure and ground state.", "The gap of a halide in r²SCAN is typically 25 to 35% too narrow, by our tests.", "With spin–orbit coupling a gap in r²SCAN is usually too narrow, so it needn't be nearer the real one than the gap without."], "values": {"r²SCAN_gap_without_the_coupling_eV": 5.26, "r²SCAN_gap_with_the_coupling_eV": 4.88, "valence_top_at": "H", "conduction_bottom_at": "near k = (0.08, 0, 0.5)", "valence_spin_splitting_meV": 6, "conduction_spin_splitting_meV": 28, "conduction_spin_splitting_coefficient_α_eV_Å": 0.15}, "structure": {"cell": {"a": 6.177, "c": 6.043}, "sites": [["Cs", "1a", 0, 0, 0], ["Pb", "1d", "1/3", "2/3", 0.5], ["Sc", "1f", "2/3", "1/3", 0.5], ["F", "6l", 0.4079, 0.0499, 0.3119]], "relaxed_in": "r²SCAN", "starting_structure": "a calculated one from the Alexandria database"}, "ground_state": {"method": "r²SCAN", "program": "dft", "energy_above_hull_meV_per_atom": 63, "magnetic_order": "none"}, "notes_on_the_results": {"notes": ["Without the coupling, neither edge is a threefold level that lies clear of the other bands, so no split-off energy is given.", "Spins at the valence edge: the band's two branches lie 5.8 meV apart. The edge is a valley away from the k-points at which time reversal makes them meet, so it has no linear coefficient.", "Spins at the conduction edge: the band's two branches lie 28 meV apart. The edge lies 0.098 Å⁻¹ from A, where time reversal makes them meet, and 6.5 meV lower than the band there. Near A they part by 2αk, with a linear coefficient α of 0.15 eV Å across [0 0 1] and next to nothing along it. The spins point towards the point or away from it, in a radial pattern. Their component along any one axis makes up at most 50% of their squared length, with each direction of k weighted by its splitting squared. Rashba's pattern makes up 0% of the spins' squared length, with the same weights."]}, "run_times": {"this_property": ["r²SCAN+SOC single point with band energies (9 atoms, 4×4×4 k-mesh, with a search for the band edges over many further k-points): 24 s on 16 vCPUs (Intel Xeon)."]}}